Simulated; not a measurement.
{"series": "The Σ37 (610)[001] symmetric tilt boundary in rock salt crystals", "what_changes": "the crystal", "about": "These values are gathered from the members' own records, and the series may have further members that aren't given here. A pair of members is compared in the methods that have both. The methods disagree on it if two put it in opposite orders, each by more than any stated margin, and it's otherwise too close to tell if one is within that margin. Signs are counted likewise. A percentage is null where the mean size is within the margin. Agreement between methods doesn't show that they're right.", "quantities": [{"quantity": "the boundary's energy, in J/m²", "methods_and_checks": [{"for": ["MgO"], "about": "DFT at 0 K in the DFT code, on the lowest form that a search with potentials found, but for any that was set aside. r²SCAN relaxed it, and HSE06 and PBEsol are single points, scaled to their own bulk volumes. The boundary has the crystal's own composition. The parted faces keep the boundary's repeat, with no larger reconstruction, and may keep part of the boundary. A larger repeat or a further search may find a weaker cut. Too few measurements could be compared to pass or fail our energies of oxides' boundaries. The mean error of r²SCAN was 0.83 J/m² for 2 loosely measured polycrystals, MgO and Al₂O₃ (45% of their size). Two or three ordered boundaries stood for each."}, {"for": ["TiN"], "about": "DFT at 0 K in the DFT code, on the lowest form that a search with potentials found, but for any that was set aside. r²SCAN relaxed it, and PBEsol and RPBE are single points, scaled to their own bulk volumes. The boundary has the crystal's own composition. The parted faces keep the boundary's repeat, with no larger reconstruction, and may keep part of the boundary. A larger repeat or a further search may find a weaker cut. Our energies of conducting compounds' boundaries have no lab check, as we found no usable measurement."}], "members": [{"member": "MgO", "r²SCAN": 1.642, "HSE06": 1.544, "PBEsol": 1.549}, {"member": "TiN", "note": "With all its atoms free, the cleaved cell's thin grains or its second boundary changed, and r²SCAN's work of separation was 1.38 J/m². So the half of it around that boundary was held, which can leave the work a few per cent high.", "r²SCAN": 2.129, "PBEsol": 2.197, "RPBE": 1.655}], "agreement": {"margin": 0.02, "all methods": {"on_each_member's_sign": {"agree": 2, "disagree": 0}, "on_each_pair's_order": {"agree": 1, "disagree": 0}}, "PBEsol against r²SCAN": {"on_each_member's_sign": {"agree": 2, "disagree": 0}, "on_each_pair's_order": {"agree": 1, "disagree": 0}, "mean_difference": -0.0125, "mean_absolute_difference_as_percent_of_the_mean_size": 4.3, "mean_absolute_difference_in_changes_between_members_as_percent_of_their_mean_size": 33.1}}}, {"quantity": "the work of separation, in J/m²", "methods_and_checks": [{"for": ["MgO"], "about": "DFT at 0 K in the DFT code, on the lowest form that a search with potentials found, but for any that was set aside. r²SCAN relaxed it, and HSE06 and PBEsol are single points, scaled to their own bulk volumes. The boundary has the crystal's own composition. The parted faces keep the boundary's repeat, with no larger reconstruction, and may keep part of the boundary. A larger repeat or a further search may find a weaker cut. Too few measurements could be compared to pass or fail our energies of oxides' boundaries. The mean error of r²SCAN was 0.83 J/m² for 2 loosely measured polycrystals, MgO and Al₂O₃ (45% of their size). Two or three ordered boundaries stood for each."}, {"for": ["TiN"], "about": "DFT at 0 K in the DFT code, on the lowest form that a search with potentials found, but for any that was set aside. r²SCAN relaxed it, and PBEsol and RPBE are single points, scaled to their own bulk volumes. The boundary has the crystal's own composition. The parted faces keep the boundary's repeat, with no larger reconstruction, and may keep part of the boundary. A larger repeat or a further search may find a weaker cut. Our energies of conducting compounds' boundaries have no lab check, as we found no usable measurement."}], "members": [{"member": "MgO", "r²SCAN": 1.05, "HSE06": 0.92, "PBEsol": 0.97}, {"member": "TiN", "note": "With all its atoms free, the cleaved cell's thin grains or its second boundary changed, and r²SCAN's work of separation was 1.38 J/m². So the half of it around that boundary was held, which can leave the work a few per cent high.", "r²SCAN": 1.44, "PBEsol": 1.43, "RPBE": 0.89}], "agreement": {"margin": 0.04, "all methods": {"on_each_member's_sign": {"agree": 2, "disagree": 0}, "on_each_pair's_order": {"agree": 1, "disagree": 0}}, "PBEsol against r²SCAN": {"on_each_member's_sign": {"agree": 2, "disagree": 0}, "on_each_pair's_order": {"agree": 1, "disagree": 0}, "mean_difference": -0.045, "mean_absolute_difference_as_percent_of_the_mean_size": 3.6, "mean_absolute_difference_in_changes_between_members_as_percent_of_their_mean_size": 17.9}}}, {"quantity": "the excess volume, in Å³/Å²", "methods_and_checks": [{"for": ["MgO"], "about": "DFT at 0 K in the DFT code, on the lowest form that a search with potentials found, but for any that was set aside. r²SCAN relaxed it, and HSE06 and PBEsol are single points, scaled to their own bulk volumes. The boundary has the crystal's own composition. The parted faces keep the boundary's repeat, with no larger reconstruction, and may keep part of the boundary. A larger repeat or a further search may find a weaker cut. Too few measurements could be compared to pass or fail our energies of oxides' boundaries. The mean error of r²SCAN was 0.83 J/m² for 2 loosely measured polycrystals, MgO and Al₂O₃ (45% of their size). Two or three ordered boundaries stood for each."}, {"for": ["TiN"], "about": "DFT at 0 K in the DFT code, on the lowest form that a search with potentials found, but for any that was set aside. r²SCAN relaxed it, and PBEsol and RPBE are single points, scaled to their own bulk volumes. The boundary has the crystal's own composition. The parted faces keep the boundary's repeat, with no larger reconstruction, and may keep part of the boundary. A larger repeat or a further search may find a weaker cut. Our energies of conducting compounds' boundaries have no lab check, as we found no usable measurement."}], "members": [{"member": "MgO", "r²SCAN": 1.15}, {"member": "TiN", "note": "With all its atoms free, the cleaved cell's thin grains or its second boundary changed, and r²SCAN's work of separation was 1.38 J/m². So the half of it around that boundary was held, which can leave the work a few per cent high.", "r²SCAN": 1.06}]}]}